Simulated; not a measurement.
{"formula": "Sr2CoGe2O7", "space_group": "P-42_1m", "property": "Bader charges", "method": {"name": "r²SCAN+U (U = 2.3 eV on Co), with Bader's analysis of the density", "program": "our DFT code", "known_error": "In our tests on over 100 crystals, our DFT code's and VASP's mean charges of an element differed by 0.01 e in the median, and by about 0.3 e at most, in perchlorates, where our DFT code's match a calculation with all the electrons."}, "notes": ["A Bader charge is not an oxidation state: in a salt it's usually smaller, and in an alloy it also counts how the atoms share the space.", "Our own script averages the atoms' charges, and gives any maximum of the density on a bond between two like atoms of a non-metal or metalloid to those atoms.", "The remaining notes are on the crystal's structure and ground state.", "In our tests on oxides, the gap in r²SCAN with a U missed measured ones by 0.5 eV on average, and was about as often too wide as too narrow.", "r²SCAN+U can choose the wrong magnetic order, or give one to a crystal that really has none."], "caution": "The crystal's structure or ground state is in some doubt; see the notes after the results.", "structure": {"cell": {"a": 8.182, "c": 5.328}, "sites": [["Sr", "4e", 0.1653, 0.6653, 0.4933], ["Co", "2a", 0, 0, 0], ["Ge", "4e", 0.3574, 0.8574, 0.0496], ["O", "2c", 0, 0.5, 0.8179], ["O", "4e", 0.3615, 0.8615, 0.7264], ["O", "8f", 0.0815, 0.1798, 0.7909]], "relaxed_in": "r²SCAN+U (U = 2.3 eV on Co)", "starting_structure": "a measured one from the Crystallography Open Database"}, "values": {"mean_charges_e": {"Sr": 1.67, "Co": 1.36, "Ge": 2.39, "O": -1.35}, "mean_basin_volumes_Å3": {"Sr": 17.5, "Co": 11.3, "Ge": 8.4, "O": 16.5}}, "ground_state": {"method": "r²SCAN+U", "program": "our DFT code", "energy_above_hull_meV_per_atom": 0, "magnetic_order": "antiferromagnetic"}, "notes_on_the_results": {"notes": ["The remaining notes are on the crystal's structure and ground state.", "One compound that might be among its lowest competing phases, Co₂₉Ge₁₃O₅₆ (from the Materials Project, space group R3, with 98 atoms in its primitive cell), went uncalculated, so the energy above the hull may be too low."]}, "run_times": {"this_property": ["Our DFT code, r²SCAN+U single point with Bader charges (24 atoms, 175 k-points, spin-polarised): 45 s on 16 vCPUs (AMD EPYC)."]}}